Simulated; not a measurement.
{"formula": "Ag", "space_group": "Fm-3m", "property": "sound speeds, the Debye temperature, and rough estimates of the thermal conductivity", "method": {"name": "Christoffel's equation for sound, starting from the crystal as relaxed in r²SCAN", "program": "dft", "run_in": "r²SCAN", "by_quantity": ["Debye temperature, longitudinal speed of sound, transverse speed of sound: r²SCAN, from the elastic constants"], "in_general": "The elastic constants, from strained cells in the ground state's own method, give the speeds and the Debye temperature. Cahill's model gives the conductivity of a glass, and Slack's formula a rough one for the crystal, with no scattering calculated and the anharmonicity guessed from Poisson's ratio. In our test on 51 measured crystals, with r²SCAN's elastic constants, Slack's was typically off by a factor of 2.6, either way. The ground state's own program gives the stresses. Our own scripts fit the elastic constants to them, and apply the published formulas."}, "values": {"longitudinal_sound_speed_of_a_polycrystal_in_km/s": 3.71, "shear_sound_speed_of_a_polycrystal_in_km/s": 1.68, "Debye_mean_of_the_sound_speeds_in_km/s": 1.87, "highest_sound_speed_in_any_direction_in_km/s": 3.96, "lowest_sound_speed_in_any_direction_in_km/s": 1.23, "acoustic_impedance_of_a_polycrystal_in_MRayl": 38.4, "Debye_temperature_from_the_elastic_constants_in_K": 215, "least_lattice_thermal_conductivity_at_300_K_by_Cahill's_model_in_W/(m_K)": 0.56, "lattice_thermal_conductivity_at_300_K_by_Slack's_formula_in_W/(m_K)": null}, "structure": {"cell": {"a": 4.105}, "sites": [["Ag", "4a", 0, 0, 0]], "relaxed_in": "r²SCAN", "starting_structure": "a measured one from the Crystallography Open Database"}, "notes_on_the_results": {"notes": ["Sound, from the elastic constants by the DFT code's r²SCAN: in a polycrystal 3.71 km/s lengthwise and 1.68 in shear, from a bulk modulus of 103 GPa, a shear modulus of 29.3 GPa and a density of 10.36 g/cm³. Its acoustic impedance is 38.4 MRayl.", "The three waves' speeds in km/s are 3.46, 2.08 and 2.08 along a. Over all directions they range from 1.23 to 3.96.", "Debye temperature: 215 K, from a mean speed of 1.87 km/s, which is over the single crystal's directions and weights the slowest waves most.", "Cahill's model gives 0.56 W/(m K) at 300 K for the conductivity that its lattice would have as a glass, which is roughly the least that it could have.", "In r²SCAN it is a metal, whose electrons carry and scatter heat, so Slack's estimate is left out."]}, "run_times": {"this_calculation": ["r²SCAN relaxation in a fixed cell for the elastic constants, 2 runs (1 atom, 28×28×28 k-mesh, 1 step): 7 to 8 s each on 16 vCPUs (Intel Xeon)."]}}